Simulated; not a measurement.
{"formula": "Ba4InNbO8", "space_group": "Cmmm", "property": "electronic permittivity and Born charges", "method": {"name": "HSE06 perturbation theory, with the ions held, on the structure from r²SCAN", "program": "dft", "known_error": "In our tests of HSE06 on 19 crystals without moments, the electronic permittivity was typically 2% from the measured one, and at worst 35% too low."}, "notes": ["The indices and the reflectance, at normal incidence, hold well below the gap and above the vibrations, and the polarisability is by Clausius and Mossotti's relation. A single permittivity is a mean over directions, and the single index and the reflectance follow from the mean electronic permittivity. The principal indices are listed lowest first, and the birefringence is their spread.", "Tensors have x along a and y in the plane of a and b, and a Born tensor is that of the atom at its site's listed position, with a row for each direction of the field. An element's sites are numbered in the structure's order.", "The structure's stability wasn't tested in HSE06.", "The remaining notes are on the crystal's structure and ground state.", "In a wide-gap oxide of Ti, V, Nb, Ta, Mo or W, the gap in r²SCAN is typically 0 to 15% below the measured edge of absorption, by our tests."], "structure": {"cell": {"a": 5.885, "b": 13.357, "c": 5.899}, "sites": [["Ba", "4i", 0, 0.3535, 0], ["Ba", "4j", 0, 0.1455, 0.5], ["In", "2a", 0, 0, 0], ["Nb", "2c", 0.5, 0, 0.5], ["O", "4i", 0, 0.161, 0], ["O", "4j", 0, 0.3482, 0.5], ["O", "8o", 0.261, 0, 0.2637]], "relaxed_in": "r²SCAN", "starting_structure": "a guess, made by putting other elements into another crystal's structure, and relaxing or resizing it with learned potentials"}, "values": {"electronic_permittivity": 3.99, "refractive_index": 2.0, "principal_refractive_indices": [1.989, 1.994, 2.011], "birefringence": 0.022, "reflectance_below_the_gap": 0.111, "electronic_polarisability_Å3_per_formula_unit": 27.6, "electronic_permittivity_tensor": [[3.98, 0, 0], [0, 4.04, 0], [0, 0, 3.96]], "born_charges_e": [{"site": "Ba1", "mean": 2.67, "tensor": [[2.4, 0, 0], [0, 2.95, 0], [0, 0, 2.66]]}, {"site": "Ba2", "mean": 2.72, "tensor": [[2.78, 0, 0], [0, 2.92, 0], [0, 0, 2.46]]}, {"site": "In", "mean": 3.79, "tensor": [[4.03, 0, 0], [0, 3.25, 0], [0, 0, 4.09]]}, {"site": "Nb", "mean": 6.43, "tensor": [[6.7, 0, 0], [0, 6.07, 0], [0, 0, 6.52]]}, {"site": "O1", "mean": -2.48, "tensor": [[-2.28, 0, 0], [0, -2.9, 0], [0, 0, -2.27]]}, {"site": "O2", "mean": -2.62, "tensor": [[-1.93, 0, 0], [0, -4.0, 0], [0, 0, -1.92]]}, {"site": "O3", "mean": -2.7, "tensor": [[-3.16, 0, -1.15], [0, -1.82, 0], [-1.14, 0, -3.12]]}]}, "ground_state": {"method": "r²SCAN", "program": "dft", "energy_above_hull_meV_per_atom": 0, "magnetic_order": "none"}, "run_times": {"this_property": ["HSE06 single point (14 atoms, 3×3×3 k-mesh): 11 s on 16 vCPUs (Intel Xeon).", "HSE06 DFPT permittivity and Born charges with their ground state (14 atoms, 3×3×3 k-mesh, further k-points of its own for the field's response): 1.7 min on 16 vCPUs (Intel Xeon).", "Together these used 30 vCPU-minutes."]}}